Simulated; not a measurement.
{"formula": "Bi6TeO12", "space_group": "R-3", "property": "point defect", "of": {"defect": "interstitial Te"}, "method": {"name": "HSE06 supercell at one k-point, with the atoms held where r²SCAN+rVV10 left them after a search in PBEsol, and corrected for its size", "program": "VASP 6.6.1, with our DFT code for the band gap and the permittivities, and pydefect 0.10.1 for the correction", "known_error": "This sort of defect wasn't checked systematically, but donors' levels deeper than 0.1 eV were 0.3 eV from measured ones on average, and anion vacancies' 0.5 eV."}, "notes": ["Charges from +6 to +2 were calculated, in a supercell of 76 atoms whose images lie 10.4 Å apart. There, at one mean-value k-point, away from Γ, VASP relaxed 19 defect structures with PBEsol, and then, with r²SCAN+rVV10, the best at each charge that the defect held. A relaxation stops, often at its first step in the second functional, once it is predicted to gain under 4 meV more in the first or 8 meV in the second, and that gain is counted. One that runs out of steps may have up to 50 meV left. The size correction (after Kumagai and Oba) uses a static permittivity of 21 to 40 by axis.", "Only its likeliest places were calculated, so a lower one may have been missed. Only the nearest neighbours are listed, so longer bonds may be left out.", "In such a compound of Bi, HSE06's gap may be too wide as well as too narrow, and the levels' depths err with it.", "The remaining notes are on the crystal's structure and ground state.", "Without spin–orbit coupling, a wide gap in r²SCAN+rVV10 of an oxide of Bi is typically within about 10% of the measured edge of absorption.", "With spin–orbit coupling a gap in r²SCAN+rVV10 is usually too narrow, so it needn't be nearer the real one than the gap without."], "caution": "Some of these results are doubtful; see the notes after them.", "values": {"host_band_gap_eV": 3.52, "stable_charges": null, "transition_levels": [{"charges": "+6/+4", "above_valence_band_eV": 1.48, "below_conduction_band_eV": 2.05}, {"charges": "+4/+2", "above_valence_band_eV": 1.61, "below_conduction_band_eV": 1.92}, {"charges": "+2/+1", "above_valence_band_eV": null, "below_conduction_band_eV": null}, {"charges": "+1/0", "above_valence_band_eV": null, "below_conduction_band_eV": null}]}, "structure": {"cell": {"a": 10.41, "c": 9.317}, "sites": [["Bi", "18f", 0.0465, 0.2393, 0.6558], ["Te", "3a", 0, 0, 0], ["O", "18f", 0.0428, 0.172, 0.8845], ["O", "18f", 0.039, 0.2019, 0.3902]], "relaxed_in": "r²SCAN+rVV10", "starting_structure": "a calculated one from the Open Quantum Materials Database"}, "ground_state": {"method": "r²SCAN+rVV10", "program": "our DFT code", "energy_above_hull_meV_per_atom": 17, "magnetic_order": "none"}, "notes_on_the_results": {"notes": ["VASP then ran HSE06 on five of the defect's structures and on the perfect cell, with the atoms held. Those are the states that were stable in r²SCAN or might become so, and the hybrid hasn't tested any other charge. The valence-band top is the perfect cell's highest level, moved by r²SCAN's step from its k-point to the true top, and the gap of 3.5 eV is HSE06's by our DFT code. These values leave out spin–orbit coupling, which narrows the ground state's gap by 0.23 eV.", "The study in r²SCAN has these doubts. Whether a charge more negative than +2 is stable isn't known, since that turns on an energy that this method can't give. The hybrid ran only on its structures, so a level beside a charge of +1 and 0 isn't settled here either.", "As the Fermi level rises through the gap, the defect's charge seems to go from +6 to +4, then +2, then +1, then 0. (+6/+4) lies 1.48 eV above the valence-band top and 2.05 eV below the conduction-band bottom. It takes more than one electron at once (negative U), and there the charge +5 lies 0.71 eV higher. (+4/+2) lies 1.61 eV above the valence-band top and 1.92 eV below the conduction-band bottom. It takes more than one electron at once (negative U), and there the charge +3 lies 0.80 eV higher. (+2/+1) isn't settled: at a charge of +1, its electron might trap itself in so polar a crystal, and no distortion that would trap it was calculated. (+1/0) isn't settled: at a charge of +1, its electron might trap itself in so polar a crystal, and no distortion that would trap it was calculated. It isn't known whether the defect can turn negative.", "Counting from the valence-band top, the study from r²SCAN+rVV10's energies, in the same gap, has (+6/+4) at 1.39 eV; (+4/+2) at 1.66 eV; (+2/+1) not settled; (+1/0) not settled. Not all of that study's levels are settled.", "At a charge of +4, it has 5 O at 1.97 to 2.35 Å. At a charge of +2, it has 4 O at 1.89 to 2.23 Å. At a charge of +6, it has 6 O at 1.93 Å.", "At a charge of +4, HSE06 leaves a force of 0.7 eV/Å, net of any in the perfect cell, on an atom, so that state might gain up to some tenths of an eV by relaxing.", "At a charge of +6 the correction for the cell's size is 4.4 eV. It takes the charge as a point, and hasn't been tested here at so high a charge, so what rests on that state is less sure than usual."]}, "run_times": {"this_property": ["Our DFT code, r²SCAN single point (19 atoms, 54 k-points): 9 s on 4 vCPUs (AMD EPYC).", "Our DFT code, r²SCAN single point (19 atoms, 144 k-points): 9 s on 16 vCPUs (AMD EPYC).", "Our DFT code, r²SCAN single point with band energies, 3 runs (19 atoms, 54 k-points): from 9 s (bands at 48 k-points) to 12 s (bands at 68 k-points) on 16 vCPUs (AMD EPYC), summing to 30 s.", "Our DFT code, r²SCAN single point with band energies (19 atoms, 80 k-points, bands at 4 k-points): 12 s on 4 vCPUs (AMD EPYC).", "Our DFT code, HSE06 single point with band energies (19 atoms, 54 k-points, bands at 3 k-points): 1.8 min on 16 vCPUs (AMD EPYC).", "Our DFT code, r²SCAN DFPT Γ-point phonons, permittivity and Born charges with their ground state (19 atoms, 54 k-points, further k-points of its own for the field's response): 49 s on 16 vCPUs (AMD EPYC).", "pydefect, finite-size charge corrections, 29 runs: 2 to 3 s each on 4 vCPUs, summing to 70 s.", "Its runs, timed or not, include those on the perfect crystal, and the semilocal search for the defect's structures."]}}